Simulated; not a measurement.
{"film": "amorphous In–Ge oxide (In:Ge = 5:1)", "defect": "one added H", "series": "Added H atoms in amorphous In–Ge oxide (In:Ge = 5:1), from site to site", "method": "Plane-wave PAW DFT in our DFT code, at the one k-point (¼, ¼, ¼) and at the film's own fixed lattice. r²SCAN found the structures, with the middle of a smooth cutoff at 330 eV in the searches and then at 540 eV. HSE06, DD-PBE0 and HISS are single points at those structures, at 510 eV. DD-PBE0 has 1/ε∞ = 0.26 of exact exchange, by the film's calculated ε∞, and HISS is a double range-separated hybrid. An even number of electrons was relaxed without spin, and then tested for a lower magnetic state in r²SCAN, but in the hybrids only at saddles with a narrow gap. \"HSE06, relaxed\" is no single point, but has each structure converged again in HSE06. At each charge DFT relaxed starting structures about the site, and for a full shell that stayed there a learned potential proposed more. The lowest form at the site was taken, which needn't be the lowest in the cell. Where hops were searched, it then settled, step by step, into any lower minimum that it reaches with its electrons kept, either over less than 0.2 eV or, if that minimum is no hop away, by a way no higher than its lowest hop. Values are for the settled form unless they say otherwise. H was searched throughout one sphere, of radius 3.5 Å about an O, so its forms lie at different places. At +1 it's a hydroxyl. At −1 it was searched as H⁻ on metal, and separately as a hydroxyl beside two electrons that metals trap within 4.2 Å of the H, and a level takes the lower of those in each method unless it says otherwise. That second search mostly began by drawing two metals together as the O between them made way, or by making room for a lone pair on any Sn, Sb or Ge. It had no learned potential, hops or settling, so how fast its form arises is unknown, and charge 0 wasn't started from it. A formation energy has the Fermi level at the conduction edge, counts O from ½O₂ and H from ½H₂ at rest, and has Kumagai and Oba's correction for a charge's images. A level (q/q′) is the Fermi level at which those charges tie. Levels are counted from the same method's conduction edge in the perfect cell, with its atoms at rest, so a negative one is in the gap and a positive one in the band. That edge is at Γ, from a 2×2×2 mesh. Electrons that spread over more than a quarter of the atoms are the band's, and give no value. Atoms' shares and charges, lengths and harmonic wavenumbers are r²SCAN's. A free energy adds the ideal gas and three modes for each atom that comes or goes, and no other change in the film's vibrations or edges. To see whether the glass itself had relaxed, each full shell's form was undone, with any missing O put back in the best of up to 25 holes. A form one hop away wasn't, and may include such a gain. It's the end of one of the lowest few hops, and others may end lower. A metal counts as bonded to O and to H within 2.65 and 2.45 Å for In and 2.35 and 2.1 Å for Ge. A bond to O is broken or made if it passes that by 0.15 Å on both sides. Coordinates are in Å from the O, the vacant site, the H or the middle of two H.", "film's_making": "The film is modelled by 6 cubic and periodic cells of 155 atoms, with no surface and no hydrogen of their own. They're fully oxidised (In at +3, Ge at +4), so no cation dopes them, and they have no carriers. A learned potential cooled each from a melt, at 30 K/ps from 1,900 to 700 K, at no pressure. Its cations began mixed at random, and cells so small can't show whether they would separate. 1 more of this film's cells was dropped for beginning to crystallise. r²SCAN relaxed the cells to zero pressure, though a cube keeps a shear stress, mostly of 1 to 2 GPa, and aged them: it put a vacancy (neutral, and +2) or a proton at each O, or a hydride beside each metal atom, relaxed, undid that and relaxed again, and kept forms that were over 0.04 eV lower with no O–O or metal–metal bond. A wider search can still find lower ones. A sputtered or ALD film isn't made so, and its structure may differ.", "known_errors": "A random sample of defects was repeated, across some tens of amorphous oxides of In or Sn with various other cations. At the same structures, 34 r²SCAN levels differed in VASP by 0.03 eV, and 70 formation energies by 0.05 (root mean squares; 2 and 4% of the gap). From each method's conduction edge, 136 levels lay on average 0.53 eV higher in r²SCAN than in the RPA with G₀W₀'s edge, and 0.38 higher in HSE06 (20 and 14% of G₀W₀'s gap). DD-PBE0's and HISS's differed from the RPA's by 2 and 4% of it (root mean squares), though their gaps are 19 and 23% wider. None of those was a one-electron level, or that of a hydroxyl's own search. At 16 sites in ten oxides with other cations than In, Ga and Zn, about 50% more starts were added to r²SCAN's search for a hydroxyl at −1. Fourteen kept their energy within 0.05 eV. One came out 0.09 eV higher, and one 0.74 lower, which lowers its level by about a third of r²SCAN's gap. The following tests are of the same methods in amorphous In–Ga–Zn oxides. At 34 sites r²SCAN's search was repeated with twice the effort and another seed. Of their 60 forms, 49 kept their energy within 0.05 eV. Seven came out lower, by up to 0.4 eV (about 30% of r²SCAN's gap), and four higher, by up to 0.75. Forms in five compositions were relaxed again in cells eight times as large, in r²SCAN at the lower cutoff and with no new search. Some bare vacancies then gave their electrons to the band, and fell by 0.4 to 1.5 eV (30% of r²SCAN's gap or more), so the small cell can hold forms that a film wouldn't. They were all three neutral ones whose filled level lay within 0.3 eV of the conduction edge, three of 13 from there to 0.7, and seven of nine at +1 within 0.6, but none of 13 deeper forms. With electrons kept at the defect, 39 levels moved by 0.05 eV (root mean square; 4% of that gap), and 81 formation energies by 0.06, but 20 others, in which more than five atoms move over 0.5 Å, by 0.18 (15%). Those tests were made before the hydroxyl was searched at −1. With about twice the starts its energy stayed within 0.05 eV at 17 of 24 sites, fell at six, by up to 0.3 eV (about 25% of r²SCAN's gap), and rose at one, by 0.4. A site then also starts from the whole cell's other minima, which lowered about one in eight, by a median of 0.3 eV and up to 1.2. Others may be missed by as much. In cells eight times as large, 20 forms with two electrons trapped beside one H were relaxed again too. Five of the nine whose filled level lay over r²SCAN's conduction edge or within 0.3 eV of it gave them to the band, but none of 11 deeper ones. With their electrons kept, their levels moved by 0.05 eV (root mean square; 3% of r²SCAN's gap). With the hydroxyl, 13 r²SCAN levels differed in VASP by 0.02 eV (2% of the gap), and 11 lay on average 0.57 eV over the RPA's, HSE06's 0.36 over, DD-PBE0's 0.04 under and HISS's 0.06 over (19, 12, 1 and 2% of G₀W₀'s gap). The correction for images puts its whole charge at the H, which by a model of two point charges lowers its level by about 0.02 eV.", "lab_check": "Nothing that this method gives for defects in this film has been checked against measurements. Against six measured amorphous oxides with Sn or Mg, HSE06's gaps were on average 31% too narrow, and HISS's and DD-PBE0's 12 and 15% off (root mean squares). What follows is of the same method in oxides of In, Ga and Zn alone. We found no measured thermodynamic level or formation energy of this defect in an amorphous film, so those and their trends with composition are unchecked. r²SCAN and HSE06 make H a shallow donor in crystalline ZnO, In₂O₃ and β-Ga₂O₃, as H or muonium is observed to be, while DD-PBE0 and HISS put its (+1/−1) level 0.3 eV under β-Ga₂O₃'s conduction edge. In dense amorphous InGaZnO₄ each method makes the lowest H⁺ stabler than the lowest H⁻ up to the conduction edge, in all eight cells, and in HSE06 no neutral atom was stable at any of 58 sites, as measured carriers and muons imply. A hydroxyl beside two trapped electrons, which was searched after that check, is stabler than the cell's lowest H⁺ at the edge in one of them in DD-PBE0 and HISS, and in none in r²SCAN or HSE06. With no bar set, H⁻'s filled level there (at the 50 or so sites where it stood out from the valence band) was on average 27% shallower in HSE06 than a measured state that grows with H but may be OH's, and 3 to 6% deeper in HISS and DD-PBE0. Five of hydrogen's harmonic wavenumbers in crystalline ZnO and In₂O₃ were 5.3% from measured ones in r²SCAN (root mean square, with the stretches' anharmonicity taken out), which just misses our bar of 5%. HSE06's gap of amorphous InGaZnO₄ is 21% under measured ones, and DD-PBE0's and HISS's are 8 to 9% over.", "cell": {"atoms": "In50 Ge10 O95", "side_Å": 12.62, "film's_density_g/cm³": 6.45}, "site": "cell 1, site 113, an O that was chosen at random, apart from its cell's others", "cell's_gap_eV": {"r²SCAN": 1.35, "HSE06": 2.33, "DD-PBE0": 3.12, "HISS": 3.3, "HSE06, relaxed": 2.38}, "calculated_static_permittivity_in_the_correction": 15.0, "charges": [{"charge": "+1", "starting_structures": "63, of which 5 went to another place or bonding", "hydrogen_is": "a hydroxyl", "hydrogen": [{"nearest_O_Å": 0.981, "next_O_Å": 1.86, "between_those_O_Å": 2.67, "nearest_O's_metals": "In at 2.17 Å (6 O), In at 2.23 Å (6 O), In at 2.24 Å (6 O)", "Bader_charge_e": 0.61}], "from_the_chosen_site_Å": 2.9, "film's_change": {"furthest_move": "O by 0.31 Å"}, "atoms_within_3.5_Å_xyz": "H 0.00 0.00 0.00; O 0.27 -0.76 -0.56; O 0.31 1.84 0.06; O -2.08 0.71 -0.74; In 1.77 0.34 -1.69; In 1.58 -1.80 0.91; In -1.73 -1.24 -1.43; O -0.34 -2.03 1.70; Ge -1.00 2.16 -1.23; O -1.21 0.52 2.48; O 1.65 0.28 2.30; O 0.08 1.56 -2.48; In 0.39 2.04 2.21; O 3.02 -0.42 0.16; Ge -1.05 -1.10 3.03", "H's_wavenumbers_cm⁻¹": [3454, 1073, 850], "formation_energy_eV": {"r²SCAN": -1.18, "HSE06": -1.04, "DD-PBE0": -0.7, "HISS": -0.67, "HSE06, relaxed": -1.0}, "of_which_the_images'_correction_in_r²SCAN_eV": 0.11, "to_add_for_a_free_energy_eV": {"for its H, against 0.05 bar of H₂": {"100 °C": 0.45, "250 °C": 0.58}}}, {"charge": "0", "searched_without": "any start from the hydroxyl beside trapped electrons, which with one electron may be a form too, and the lowest", "starting_structures": "2, of which 2 gave electrons to the conduction band", "no_form": "r²SCAN found none here, and the hybrids weren't tried."}, {"charge": "−1", "searched_as": "H⁻ on metal", "starting_structures": "45, of which 3 went to another place or bonding and 19 gave electrons to the conduction band", "hydrogen_is": "H on metal", "hydrogen": [{"nearest_O_Å": 2.018, "its_metals": "Ge at 1.52 Å (5 O)", "Bader_charge_e": -0.34}], "from_the_chosen_site_Å": 3.27, "film's_change": {"furthest_move": "Ge by 0.26 Å"}, "atoms_within_3.5_Å_xyz": "H 0.00 0.00 0.00; Ge 0.72 -0.55 -1.22; O 0.51 0.25 1.93; O -2.23 -0.89 0.11; O 1.26 1.40 -1.53; O -0.37 -2.16 -1.06; O -0.83 -0.03 -2.33; In -1.12 -1.26 1.85; O 2.34 -0.90 -0.21; Ge -1.97 -1.24 -1.65; In 1.06 2.90 0.22; In 2.38 -0.73 1.89; O 0.68 -2.23 2.28; O 1.79 -1.07 -2.59; O -0.88 3.19 -0.82; In -0.42 2.01 -2.73; O 2.81 1.84 0.73", "H's_wavenumbers_cm⁻¹": [2137, 971, 887], "highest_filled_Kohn–Sham_level_with_over_8%_on_H,_where_near_or_over_the_valence_edge_eV": {"r²SCAN": -0.65, "HSE06": -1.43, "DD-PBE0": -2.2, "HISS": -2.25, "HSE06, relaxed": -1.51}, "formation_energy_eV": {"r²SCAN": 2.03, "HSE06": 1.91, "DD-PBE0": 1.57, "HISS": 1.52, "HSE06, relaxed": 1.87}, "of_which_the_images'_correction_in_r²SCAN_eV": 0.09, "a_lower_form_one_hop_away": {"hop": "H moves among the metals", "barrier_in_r²SCAN_eV": 0.58, "formation_energy_eV": {"r²SCAN": 1.82, "HSE06": 1.61, "DD-PBE0": 1.25, "HISS": 1.13, "HSE06, relaxed": 1.54}}, "to_add_for_a_free_energy_eV": {"for its H, against 0.05 bar of H₂": {"100 °C": 0.37, "250 °C": 0.49}}}, {"charge": "−1", "searched_as": "a hydroxyl beside two trapped electrons", "starting_structures": "128, of which 10 went to another place or bonding, 71 gave electrons to the conduction band and 2 trapped their charge elsewhere in the film", "hydrogen_is": "a hydroxyl", "hydrogen": [{"nearest_O_Å": 1.05, "next_O_Å": 1.38, "between_those_O_Å": 2.42, "nearest_O's_metals": "In at 2.17 Å (6 O), In at 2.19 Å (6 O), In at 2.25 Å (6 O)", "Bader_charge_e": 0.65}], "trapped_electrons": {"of_the_highest_filled_level": "Ge with 3 O has 39% (and gains 1.12 e)"}, "from_the_chosen_site_Å": 3.19, "film's_change": {"furthest_move": "Ge by 2.73 Å", "move_over_0.5_Å": "2 Ge, 7 In and 15 O", "bonds_broken": "11 In–O and 5 Ge–O", "bonds_made": "13 In–O and 2 Ge–O"}, "atoms_within_3.5_Å_xyz": "H 0.00 0.00 0.00; O 0.97 0.35 0.20; O -1.15 -0.67 -0.34; In 1.93 -1.09 -1.24; In 0.87 0.81 2.32; Ge -2.67 0.14 -0.60; In 1.57 2.25 -0.71; O 0.66 -2.69 -0.76; O -0.74 -0.83 2.75; O -0.41 2.88 -0.87; O -1.03 1.69 2.49; O 0.84 -0.70 -3.03; In -1.52 -2.75 -0.87; O 2.98 0.68 -1.59; O 2.00 -1.00 2.63; Ge -0.96 -0.44 -3.31; O -3.30 0.60 0.98", "H's_wavenumbers_cm⁻¹": [2163, 1292, 1146], "trapped_electrons'_Kohn–Sham_level_eV": {"r²SCAN": -0.63, "HSE06": -1.26, "DD-PBE0": -2.01, "HISS": -1.95, "HSE06, relaxed": -1.32}, "formation_energy_eV": {"r²SCAN": 1.19, "HSE06": 1.32, "DD-PBE0": 0.98, "HISS": 1.14, "HSE06, relaxed": 1.27}, "of_which_the_images'_correction_in_r²SCAN_eV": 0.07, "relaxed_at_+1,_in_r²SCAN_at_the_lower_cutoff": {"over_the_form_given_at_+1_eV": 1.14, "film's_furthest_atom_from_its_first_place_Å": 2.75}}], "level_(+1/−1)_from_the_conduction_edge_eV": {"r²SCAN": 1.18, "HSE06": 1.18, "DD-PBE0": 0.84, "HISS": 0.91, "HSE06, relaxed": 1.14}, "that_level_with_each_form_at_−1_eV": {"searched as H⁻ on metal": {"r²SCAN": 1.6, "HSE06": 1.47, "DD-PBE0": 1.14, "HISS": 1.1, "HSE06, relaxed": 1.43}, "searched as a hydroxyl beside two trapped electrons": {"r²SCAN": 1.18, "HSE06": 1.18, "DD-PBE0": 0.84, "HISS": 0.91, "HSE06, relaxed": 1.14}}, "that_level_with_the_lower_forms_one_hop_away_eV": {"r²SCAN": 1.18, "HSE06": 1.18, "DD-PBE0": 0.84, "HISS": 0.9, "HSE06, relaxed": 1.14}, "stable_charge_at_the_conduction_edge,_before_any_hop": {"r²SCAN": "+1", "HSE06": "+1", "DD-PBE0": "+1", "HISS": "+1", "HSE06, relaxed": "+1"}, "those_methods_agree_on_it": true, "notes": ["In the second form at −1, the film doesn't go back once the defect is undone, but in r²SCAN stays 1.26 eV over where it began."], "note_on_the_runs": "A run of rough relaxations has up to four, with the time of all and the steps of the longest.", "run_times": ["rough r²SCAN relaxations of a search, in our DFT code, 68 runs (155 to 156 atoms): 156 to 2,319 s each on 4 vCPUs (AMD EPYC, Intel Xeon).", "relaxations with a learned potential, and not DFT, 2 runs (156 atoms): 8 to 9 s each on one shared H100.", "r²SCAN relaxation and single point, in our DFT code, 5 runs (155 to 156 atoms): 127 to 671 s each on 8 vCPUs (AMD EPYC, Intel Xeon).", "single points in HSE06, DD-PBE0, HISS, with the search for lower states, in our DFT code, 4 runs (155 to 156 atoms): 36 to 42 s each on one H100.", "HSE06 relaxation and single point, in our DFT code, 4 runs (155 to 156 atoms): 21 to 28 s each on one H100.", "r²SCAN force constants by finite differences, in our DFT code, 3 runs (156 atoms): 215 to 291 s each on 8 vCPUs (AMD EPYC, Intel Xeon).", "the molecule H₂ in each method, in our DFT code (2 atoms): 46 s on one H200.", "single points in r²SCAN, HSE06, DD-PBE0, HISS, with the search for lower states, in our DFT code (155 atoms): 102 s on one H100.", "single points in HSE06, with the search for lower states, in our DFT code (155 atoms): 1,485 s on 32 vCPUs (Intel Xeon)."]}